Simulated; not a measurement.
{"title": "Selective deposition: HfCp₂Cl₂ [dichlorobis(cyclopentadienyl)hafnium] on a layer of the inhibitor Hacac [acetylacetone (enol)] on bare Ru(0001)", "layer": {"each_molecule_binds_by": "Hacac → C₅H₇O₂* + ½ H₂", "molecules_in_the_full_cell": 4, "molecules_per_nm2": 2.5, "note": "The layer is taken as given here, whether or not it would form and last at a process's temperature."}, "notation": "A star marks what is bound to the surface, and an inhibitor's group is written as its formula in square brackets.", "series": [{"series": "Selective deposition: HfCp₂Cl₂ [dichlorobis(cyclopentadienyl)hafnium] on a layer of Hacac [acetylacetone (enol)] on each surface", "what_changes": "the surface"}, {"series": "Selective deposition: each precursor on a layer of Hacac [acetylacetone (enol)] on bare Ru(0001)", "what_changes": "the precursor"}, {"series": "Selective deposition: HfCp₂Cl₂ [dichlorobis(cyclopentadienyl)hafnium] on a layer of each inhibitor on bare Ru(0001)", "what_changes": "the inhibitor"}], "method": {"slab": "The slab was cut from the bulk crystal, with 4 atomic layers. The lowest 2 are held at the bulk's places. Its pattern was then repeated in a wider cell. Learned potentials proposed the layer's packing. For this record DFT relaxed all but the 50 held atoms of the slab's 156 (Ru₁₀₀C₂₀H₂₈O₈), in a periodic cell of 13.49 by 13.49 Å at 120° (1.57 nm²) that is 27.5 Å high. Those atoms and that height are the full layer's.", "dft": "Plane-wave PAW DFT, with a cutoff of 540 eV (around which the plane waves fade out), a 2×2 mesh of k-points shifted from Γ by 0.5 and 0.5 of a step, Gaussian smearing of 0.2 eV and a dipole correction. Each gas is one molecule in a box, at the same cutoff. Structures were converged on r²SCAN+rVV10's own forces, to 0.05 eV/Å, or at worst 0.1, unless a doubt says otherwise, by our optimiser, in which a learned potential only chooses the next point. Each energy is then a single point with a search for lower electronic states, magnetic ones included. The values in optB88-vdW and rev-vdW-DF2 are such single points on r²SCAN+rVV10's structures, and not those methods' own minima or saddles.", "search": "The structures were proposed by the potential PET-MAD (PET-MAD-S 1.6, learned from r²SCAN without spin), with D3(BJ) added. For binding, the whole precursor was dropped on the layer from up to 32 starts, and the lowest were briefly annealed with the layer. A reaction's own start counts as bound too, unless the potential's way in to it has a hump that would hinder it. A lower start behind such a hump is noted, or listed as a reaction if it binds by over 1.8 eV. Each search's energies count from the lowest, in DFT, of a few forms of the layer alone, among them any lower one that it had itself made. These reactions were searched, unless a note says otherwise: up to three sorts with the face itself, at the roomiest places that the layer leaves, and the likeliest of a few sorts of attack on the inhibitor. For each, the precursor was lowered into the layer from up to 32 starts, held with its bonds half made, and annealed. The lowest structures were climbed to saddles, or scanned along those bonds. Where the top was low, the precursor was also drawn back out by stages, to look for a higher point on its way in. DFT then converged the best path's top and its products, but didn't follow the path between them. A saddle has a negative curvature in DFT along the reacting bonds, and may have soft unstable motions besides. Where none was reached, the top is a structure that springs held, without the springs' energy, which can lie above or below the true saddle. Where the way in has a top too, the values are for the one whose free energy at 500 K is estimated to be higher, and each rate takes whichever is higher by its own method and temperature. A second learned potential also annealed some of the best structures, and its structure is used where DFT found that clearly lower. A lower pose or path, or another reaction altogether, may exist.", "states": "All of these are r²SCAN+rVV10's, unless a key names another method. An atom's number is its place in the cell, and a bonded neighbour is any atom within about 1.3 times the sum of the covalent radii, which at a saddle can be a mere contact. Energies count from the surface before the step, with any arriving gas far away. The dipole is the whole cell's, and is positive where its positive end is on top. The room above a site is the mean distance to the inhibitors' nearest heavy atom from points 1.5, 3 and 4.5 Å above it, each counted up to 6 Å. Positions are those of the precursor and the atoms that hold it, with the vacuum along +z.", "rates": "Rates are by transition-state theory, from each named method's energies on r²SCAN+rVV10's structures, with a value for each temperature. The spread is the range of the methods' logarithms. rev-vdW-DF2 and optB88-vdW are close kin, so their agreement shows little. Gases are ideal, with their translation, rigid rotation, symmetry number and spin. Estimated vibrations come from a rule of ours, which turns a gas's rigid motions into soft vibrations and is fitted to calculated ones, so their prefactors are only typical ones. On 919 calculated states, most of them outside that fit, it misses the free energy's thermal part by 12% on average (about 13-fold in a rate at 280 °C), and by far more with bulky ligands, so it's shifted to match a like calculated state where there is one. For a bulky precursor that is bonded or reacting on an insulator's layer, that shift instead comes from fits of ours to how tightly its structure is held, made on about 4,000 calculated states. With each face left out in turn, they miss those states' thermal part by 5% on average (about threefold in a rate at 250 °C). They're less sure in the most crowded states, and at a top that is no saddle. On a conductor's layer the same fits are used, and are less sure, since they were made on insulators. They're corrected there by half of their mean miss on the clean face, for that precursor or else for others. Every site is taken to cover 0.2 nm², to match the calculated one, to ignore its neighbours and to trap each molecule that strikes it while it's empty. Desorption follows from that by detailed balance. “At once” marks a constant over kT/h, about 10¹³ s⁻¹, where this theory fails and no spread is given. A reaction's rate is how fast an unreacted site is converted for good, if that were its only reaction. A product can fall back until its by-product leaves, or until a further step uses it up, which is assumed to take a second. Only the time that a site spends unreacted is counted, so a rate can exceed that step's. An H atom that splits off an arriving molecule on a metal is assumed not to return. The rate includes the wait for a molecule, so it can't exceed the collisions, and methods that all reach that limit may still differ on the barrier. Tunnelling, other conformers and a weakly bound molecule's free gliding are left out, so the spread isn't the whole error. These are single steps on an ideal face, and not rates of growth."}, "known_errors": ["This method's transition states missed our check against measurements: r²SCAN+rVV10 put 18 of 19, mostly of small molecules on silicon and metals, lower against the gas than experiments do, and was off by 0.38 eV on average (76% of their mean size, or 3.7 decades in a rate at 250 °C), and rev-vdW-DF2 by 0.30 eV (59%). A second check judged r²SCAN+rVV10's mean errors by pass marks that we fixed beforehand. Its measurements are mostly of small molecules, and its desorptions mostly of weakly bound ones, near 200 K. The 55 free-energy barriers to desorption from metals were 22% off, mostly too high, which passes, but is no better than guessing one value for all (rev-vdW-DF2 was 30% off, mostly too low, and misses). Without Au and Ag r²SCAN+rVV10's error is 32%, which would miss. The 31 on bare oxides and graphite were 18% off, which passes (rev-vdW-DF2 was 29% off, and misses). The 20 prefactors of desorption were 1.5 decades off, mostly too high, which only just passes, but is no better than guessing one value for all. The 16 free-energy barriers to a first reaction on metals were 26% off, mostly too low, which misses (rev-vdW-DF2 was 26% off, mostly too low, and misses). The 14 free-energy barriers to a layer's decomposition on metals were 51% off, mostly too high, which misses, and is no better than guessing one value for all (rev-vdW-DF2 was 50% off, and misses). The worst was four times too high, in a perfect layer that left its fragments no free site, and 3 more layers gave no value. The 10 chances that a precursor reacts at a collision were 4.2 decades off, too high in 8, which misses, and is no better than guessing one value for all (rev-vdW-DF2 was 4.0 decades off, too high in 8, and misses). About half of those references are our estimates from the dose that saturates a face, whereas the calculation is for its best site. The 12 chances that H₂ or CH₄ reacts at a collision with a metal were 1.6 decades off, too high in 12, which passes (rev-vdW-DF2 was 1.0 decades off, too high in 10, and passes). The 43 full layers' densities were 27% off, which misses. On metals the outcome was right for 42 of 43 molecules that react on heating, and 18 of 27 that leave whole, which misses. Another 5 of its slowest cases hadn't ended. No rate was checked for a precursor of Mo, Ru or Hf, on a native oxide, or for any precursor on a layer.", "The layer is one packing in a small periodic cell, on an ideal slab, and a missing molecule repeats in every cell. A real layer has a range of gaps, and boundaries and dirt, and can spread aside to make room. A co-reactant can also change it, as by hydrolysing a silane's remaining ligands. So these numbers don't say whether a real film grows. No barrier in a layer has been checked against a measurement.", "Forty cases on layers were searched again, from another seed and with twice the effort. In r²SCAN+rVV10, 76 bound states moved by 0.06 eV on average (5% of the binding), and three were lower by 0.2 to 0.9 eV. 126 reactions' tops moved by 0.15 eV (13% of their mean distance from the gas's level): 12 were lower by 0.2 to 1.3 eV, and 14 higher by 0.2 to 1.0. So the fastest rate at 250 °C moved over a hundredfold on 17 of 75 faces. Both searches share their potentials and their rules for sites, and can miss the same path.", "Outside the rates, energies are electronic ones, extrapolated to no smearing, with no zero-point, thermal or entropy terms and no spin–orbit coupling. They hold for this slab and coverage, and the slab's size wasn't varied for this case.", "These are calculated steps on ideal slabs, and no forecast of whether or where a film grows, even where the methods agree. A rule that we built on such steps called 22 of 50 published cases of selective deposition rightly (44%), where always saying “no selectivity” gets 25."], "on_the_full_layer": {"the_layer_alone": {"room_above_the_roomiest_site_Å": 2.9, "work_function_eV": 3.36, "dipole_e_Å": 1.52}, "binding": {"value": {"quantity": "adsorption energy of the whole precursor, which is negative where it binds", "eV": {"r²SCAN+rVV10": -0.96, "optB88-vdW": -1.12, "rev-vdW-DF2": -0.84}, "agreement": "The slab's 3 methods with dispersion agree on the sign, and span 0.28 eV, or 29% of r²SCAN+rVV10's value."}, "held_by": "no bond or hydrogen bond, going by distances", "shortest_distances_Å": {"its H to an inhibitor's O": 2.25}, "height_of_its_Hf_above_the_undisturbed_layer's_highest_heavy_atom_Å": 0.4, "bader_charge_of_the_bound_molecule_e": -0.01}, "reactions": [{"sort": "scission of its Hf–Cl bond", "equation": "HfCp₂Cl₂ → Hf(C₅H₅)₂Cl* + Cl*"}, {"sort": "scission of one of its C–H bonds", "equation": "HfCp₂Cl₂ → C₁₀H₉Cl₂Hf* + H*, by C–H scission", "outcome": "DFT converged a saddle.", "doubts": ["Some of these results are doubtful; see the notes after them."], "values": [{"quantity": "energy of the saddle, from the layer and the gas apart", "eV": {"r²SCAN+rVV10": 0.77, "optB88-vdW": 0.81, "rev-vdW-DF2": 0.94}, "agreement": "The slab's 3 methods with dispersion agree on the sign, and span 0.17 eV, or 22% of r²SCAN+rVV10's value."}, {"quantity": "barrier, from the bound precursor to the saddle", "eV": {"r²SCAN+rVV10": 1.73, "optB88-vdW": 1.94, "rev-vdW-DF2": 1.77}, "agreement": "The slab's 3 methods with dispersion span 0.21 eV, or 12% of r²SCAN+rVV10's value."}, {"quantity": "that top less the same reaction's on the clean face, each from its own reactants apart, in its own cell and at its own best site, which needn't be the same one", "eV": {"r²SCAN+rVV10": 2.87, "optB88-vdW": 2.19, "rev-vdW-DF2": 2.54}, "agreement": "The slab's 3 methods with dispersion agree on the sign, and span 0.68 eV, or 24% of r²SCAN+rVV10's value."}, {"quantity": "reaction energy with all the products on the surface, from the layer and the gas apart", "eV": {"r²SCAN+rVV10": 0.14, "optB88-vdW": 0.13, "rev-vdW-DF2": 0.28}, "agreement": "The slab's 3 methods with dispersion agree on the sign, and span 0.15 eV, or 107% of r²SCAN+rVV10's value."}], "states": [{"state": "the reaction's top", "energy_eV": 0.77, "lengths_Å": {"C160–H165": 1.57, "H165–Ru90": 1.64, "C160–Ru90": 2.05}, "height_of_its_Hf_above_the_undisturbed_layer's_highest_heavy_atom_Å": -1.1, "bonded_neighbours_Å": {"Ru90": "H165 1.64, C160 2.05, 9 Ru at 2.65 to 2.73", "C160": "C159 1.46, C161 1.46, Ru90 2.05, Ru89 2.34", "H165": "Ru90 1.64"}, "bader_charges_e": {"Ru90": 0.12, "C160": -0.25, "H165": -0.03}, "work_function_eV": 3.41, "dipole_e_Å": 1.47}, {"state": "the products on the surface", "energy_eV": 0.14, "lengths_Å": {"C160–H165": 3.14, "H165–Ru90": 3.3, "C160–Ru90": 2.13}, "height_of_its_Hf_above_the_undisturbed_layer's_highest_heavy_atom_Å": -1.0, "bonded_neighbours_Å": {"Ru90": "C160 2.13, 9 Ru at 2.60 to 2.73", "C160": "C161 1.45, C159 1.46, Ru90 2.13, Ru89 2.46", "H165": "Ru76 1.80, Ru85 1.88, Ru81 1.88"}, "bader_charges_e": {"Ru90": 0.17, "C160": -0.32, "H165": -0.28}, "work_function_eV": 3.31, "dipole_e_Å": 1.56}], "notes_on_the_results": {"doubts": ["Its saddle wasn't followed down to the reactants and the products.", "The search moved inhibitors by up to 4.3 Å across the face, and the energies include that. No barrier to those moves was calculated, so the layer may block more than this shows."]}}, {"sort": "an attack at the O that anchors the inhibitor, with a ligand going to the face's Ru", "equation": "[C₅H₇O₂]* + HfCp₂Cl₂ → Cl* + [C₅H₇O₂]Hf(C₅H₅)₂Cl*", "outcome": "DFT converged a saddle. On the way in between the inhibitors, the potential found no hump that lay above both its own top of the reaction and a level 1.1 eV under the gas.", "doubts": ["Some of these results are doubtful; see the notes after them."], "values": [{"quantity": "energy of the saddle, from the layer and the gas apart", "eV": {"r²SCAN+rVV10": 0.03, "optB88-vdW": -0.03, "rev-vdW-DF2": 0.2}, "agreement": "The slab's 3 methods with dispersion lie on both sides of zero, and span 0.23 eV."}, {"quantity": "barrier, from the bound precursor to the saddle", "eV": {"r²SCAN+rVV10": 0.99, "optB88-vdW": 1.09, "rev-vdW-DF2": 1.04}, "agreement": "The slab's 3 methods with dispersion span 0.10 eV, or 10% of r²SCAN+rVV10's value."}, {"quantity": "reaction energy with all the products on the surface, from the layer and the gas apart", "eV": {"r²SCAN+rVV10": -1.28, "optB88-vdW": -1.22, "rev-vdW-DF2": -1.05}, "agreement": "The slab's 3 methods with dispersion agree on the sign, and span 0.23 eV, or 18% of r²SCAN+rVV10's value."}], "states": [{"state": "the reaction's top", "energy_eV": 0.03, "lengths_Å": {"Hf157–O103": 3.11, "Hf157–Cl178": 2.58, "Cl178–Ru99": 2.6}, "height_of_its_Hf_above_the_undisturbed_layer's_highest_heavy_atom_Å": -1.0, "bonded_neighbours_Å": {"Ru99": "9 Ru at 2.56 to 2.71, Cl178 2.60", "O103": "C102 1.28", "Hf157": "Cl179 2.41, Cl178 2.58, 10 C at 2.47 to 2.53", "Cl178": "Hf157 2.58, Ru99 2.60, Ru98 2.68"}, "bader_charges_e": {"Ru99": 0.05, "O103": -1.23, "Hf157": 2.24, "Cl178": -0.63}, "work_function_eV": 3.11, "dipole_e_Å": 1.73}, {"state": "the products on the surface", "energy_eV": -1.28, "lengths_Å": {"Hf157–O103": 2.0, "Hf157–Cl178": 4.02, "Cl178–Ru99": 2.45}, "height_of_its_Hf_above_the_undisturbed_layer's_highest_heavy_atom_Å": -0.8, "bonded_neighbours_Å": {"Ru99": "Cl178 2.45, 9 Ru at 2.55 to 2.71", "O103": "C102 1.36, Hf157 2.00", "Hf157": "O103 2.00, Cl179 2.43, 10 C at 2.49 to 2.53", "Cl178": "Ru99 2.45, Ru98 2.53, Ru94 2.55"}, "bader_charges_e": {"Ru99": 0.09, "O103": -1.26, "Hf157": 2.31, "Cl178": -0.53}, "work_function_eV": 3.34, "dipole_e_Å": 1.53}], "positions_Å": {"the reaction's top": "Ru98 1.33 10.13 12.26; Ru99 -1.32 10.15 12.29; C102 3.00 11.71 14.57; O103 1.84 11.94 15.06; Hf157 0.09 10.24 16.99; C158 -0.61 12.22 18.31; C159 -0.03 12.74 17.12; C160 -0.84 12.35 16.04; C161 -1.94 11.60 16.55; C162 -1.80 11.55 17.96; H163 -0.21 12.33 19.31; H164 0.91 13.26 17.05; H165 -0.64 12.54 14.99; H166 -2.73 11.15 15.97; H167 -2.48 11.06 18.64; C168 0.59 8.36 18.60; C169 -0.69 8.88 18.90; C170 -1.55 8.56 17.81; C171 -0.79 7.87 16.85; C172 0.54 7.77 17.32; H173 1.47 8.46 19.22; H174 -0.97 9.39 19.81; H175 -2.60 8.79 17.73; H176 -1.18 7.53 15.90; H177 1.37 7.35 16.78; Cl178 -0.06 9.59 14.50; Cl179 2.31 10.69 17.81"}, "notes_on_the_results": {"doubts": ["Its saddle wasn't followed down to the reactants and the products."]}}], "not_searched": ["The clean face's reaction HfCp₂Cl₂ → Hf(C₅H₅)Cl₂* + C₅H₅* wasn't searched here."], "rates": {"celsius": [150, 250, 350], "gas_pressure_Pa": 10, "log10_collisions_with_a_site_per_second": [4.1, 4.1, 4.0], "the_whole_molecule": {"vibrations": "estimated", "entropy_of_adsorption_J_per_mol_K_at_250_C_and_1_bar": -187, "desorption": {"log10_prefactor_per_second_at_250_C": 17.6, "arrhenius_activation_energy_eV_at_250_C": {"r²SCAN+rVV10": 0.85, "rev-vdW-DF2": 0.73, "optB88-vdW": 1.01}, "log10_rate_constant_per_second": {"r²SCAN+rVV10": [7.5, 9.5, 10.8], "rev-vdW-DF2": [9.0, 10.7, 11.8], "optB88-vdW": [5.6, 7.9, 9.5], "spread": [3.4, 2.8, 2.3]}}, "log10_share_of_sites_taken_if_it_did_not_react": {"r²SCAN+rVV10": [-3.4, -5.4, -6.8], "rev-vdW-DF2": [-4.9, -6.6, -7.7], "optB88-vdW": [-1.5, -3.8, -5.4], "spread": [3.4, 2.8, 2.3]}}, "reactions": [{"equation": "HfCp₂Cl₂ → Hf(C₅H₅)₂Cl* + Cl*"}, {"equation": "HfCp₂Cl₂ → C₁₀H₉Cl₂Hf* + H*, by C–H scission", "note": "By r²SCAN+rVV10 at 150 °C its H could return within a second, so its rate holds only if that H is carried off.", "vibrations": "estimated", "over_its_transition_state_from_the_bound_molecule": {"log10_prefactor_per_second_at_250_C": 11.5, "log10_rate_constant_per_second": {"r²SCAN+rVV10": [-6.8, -3.3, -0.9], "rev-vdW-DF2": [-7.4, -3.8, -1.3], "optB88-vdW": [-9.3, -5.3, -2.6], "spread": [2.5, 2.0, 1.7]}}, "log10_rate_per_site_per_second_if_it_were_the_only_reaction": {"r²SCAN+rVV10": [-10.2, -8.7, -7.6], "rev-vdW-DF2": [-12.2, -10.3, -9.0], "optB88-vdW": [-10.8, -9.1, -8.0], "spread": [2.0, 1.6, 1.4]}}, {"equation": "[C₅H₇O₂]* + HfCp₂Cl₂ → Cl* + [C₅H₇O₂]Hf(C₅H₅)₂Cl*, where the inhibitor's group is in square brackets", "note": "By r²SCAN+rVV10 at 350 °C its product mostly falls back, so its rate rests on the assumed further step, and would be higher if that is quicker.", "vibrations": "estimated", "over_its_transition_state_from_the_bound_molecule": {"log10_prefactor_per_second_at_250_C": 11.7, "arrhenius_activation_energy_eV_at_250_C": {"r²SCAN+rVV10": 0.91, "rev-vdW-DF2": 0.96, "optB88-vdW": 1.02}, "log10_rate_constant_per_second": {"r²SCAN+rVV10": [0.9, 3.0, 4.4], "rev-vdW-DF2": [0.3, 2.5, 4.0], "optB88-vdW": [-0.4, 1.9, 3.5], "spread": [1.3, 1.1, 0.9]}}, "log10_reverse_rate_constant_per_second": {"r²SCAN+rVV10": [-2.8, 0.2, 2.2], "rev-vdW-DF2": [-2.1, 0.7, 2.6], "optB88-vdW": [-1.4, 1.2, 3.1], "spread": [1.4, 1.0, 0.9]}, "log10_rate_of_first_reaching_its_product_per_site_per_second": {"r²SCAN+rVV10": [-2.5, -2.4, -2.3], "rev-vdW-DF2": [-4.6, -4.1, -3.8], "optB88-vdW": [-1.8, -1.9, -1.9], "spread": [2.8, 2.2, 1.9]}, "log10_rate_per_site_per_second_if_it_were_the_only_reaction": {"r²SCAN+rVV10": [-2.5, -2.8, -4.5], "rev-vdW-DF2": [-4.6, -4.8, -6.3], "optB88-vdW": [-1.9, -3.2, -5.0], "spread": [2.7, 2.0, 1.8]}}]}}, "on_the_layer_with_one_molecule_missing": {"the_layer_alone": {"room_above_the_roomiest_site_Å": 3.1, "work_function_eV": 3.71, "dipole_e_Å": 1.23}, "binding": {"value": {"quantity": "adsorption energy of the whole precursor, which is negative where it binds", "eV": {"r²SCAN+rVV10": -1.16, "optB88-vdW": -1.13, "rev-vdW-DF2": -0.89}, "agreement": "The slab's 3 methods with dispersion agree on the sign, and span 0.27 eV, or 23% of r²SCAN+rVV10's value."}, "held_by": "bonding of its Cl to the face's Ru", "shortest_distances_Å": {"its Cl to the face's Ru": 2.57}, "height_of_its_Hf_above_the_undisturbed_layer's_highest_heavy_atom_Å": 1.8, "bader_charge_of_the_bound_molecule_e": -0.02}, "reactions": [{"sort": "scission of its Hf–Cl bond", "equation": "HfCp₂Cl₂ → Hf(C₅H₅)₂Cl* + Cl*", "outcome": "Its products didn't keep their bonds as DFT relaxed them."}, {"sort": "scission of one of its C–H bonds", "equation": "HfCp₂Cl₂ → C₁₀H₉Cl₂Hf* + H*, by C–H scission"}, {"sort": "an attack at the O that anchors the inhibitor, with a ligand going to the face's Ru", "equation": "[C₅H₇O₂]* + HfCp₂Cl₂ → Cl* + [C₅H₇O₂]Hf(C₅H₅)₂Cl*", "outcome": "DFT converged a saddle, which in the learned potential leads from the whole precursor to the products. On the way in between the inhibitors, the potential found no hump that lay above both its own top of the reaction and a level 1.1 eV under the gas.", "values": [{"quantity": "energy of the saddle, from the layer and the gas apart", "eV": {"r²SCAN+rVV10": -0.54, "optB88-vdW": -0.49, "rev-vdW-DF2": -0.26}, "agreement": "The slab's 3 methods with dispersion agree on the sign, and span 0.28 eV, or 52% of r²SCAN+rVV10's value."}, {"quantity": "barrier, from the bound precursor to the saddle", "eV": {"r²SCAN+rVV10": 0.62, "optB88-vdW": 0.64, "rev-vdW-DF2": 0.63}, "agreement": "The slab's 3 methods with dispersion span 0.02 eV, or 3% of r²SCAN+rVV10's value."}, {"quantity": "reaction energy with all the products on the surface, from the layer and the gas apart", "eV": {"r²SCAN+rVV10": -1.34, "optB88-vdW": -1.29, "rev-vdW-DF2": -1.07}, "agreement": "The slab's 3 methods with dispersion agree on the sign, and span 0.27 eV, or 20% of r²SCAN+rVV10's value."}], "states": [{"state": "the reaction's top", "energy_eV": -0.54, "lengths_Å": {"Hf143–O103": 2.7, "Hf143–Cl164": 2.63, "Cl164–Ru79": 2.62}, "height_of_its_Hf_above_the_undisturbed_layer's_highest_heavy_atom_Å": 1.8, "bonded_neighbours_Å": {"Ru79": "9 Ru at 2.59 to 2.73, Cl164 2.62", "O103": "C102 1.35, Ru78 2.23, Hf143 2.70", "Hf143": "Cl165 2.46, Cl164 2.63, 10 C at 2.47 to 2.55, O103 2.70", "Cl164": "Ru79 2.62, Hf143 2.63"}, "bader_charges_e": {"Ru79": 0.07, "O103": -1.22, "Hf143": 2.25, "Cl164": -0.66}, "work_function_eV": 3.18, "dipole_e_Å": 1.68}, {"state": "the products on the surface", "energy_eV": -1.34, "lengths_Å": {"Hf143–O103": 2.09, "Hf143–Cl164": 5.79, "Cl164–Ru79": 3.74}, "height_of_its_Hf_above_the_undisturbed_layer's_highest_heavy_atom_Å": 1.7, "bonded_neighbours_Å": {"Ru79": "9 Ru at 2.54 to 2.74", "O103": "C102 1.37, Hf143 2.09", "Hf143": "O103 2.09, Cl165 2.40, 10 C at 2.47 to 2.54", "Cl164": "Ru80 2.47, Ru85 2.50, Ru84 2.57"}, "bader_charges_e": {"Ru79": -0.04, "O103": -1.25, "Hf143": 2.29, "Cl164": -0.55}, "work_function_eV": 2.99, "dipole_e_Å": 1.85}]}], "not_searched": ["The clean face's reaction HfCp₂Cl₂ → Hf(C₅H₅)Cl₂* + C₅H₅* wasn't searched here."], "rates": {"celsius": [150, 250, 350], "gas_pressure_Pa": 10, "log10_collisions_with_a_site_per_second": [4.1, 4.1, 4.0], "the_whole_molecule": {"vibrations": "estimated", "entropy_of_adsorption_J_per_mol_K_at_250_C_and_1_bar": -203, "desorption": {"log10_prefactor_per_second_at_250_C": 18.4, "arrhenius_activation_energy_eV_at_250_C": {"r²SCAN+rVV10": 1.1, "rev-vdW-DF2": 0.83, "optB88-vdW": 1.07}, "log10_rate_constant_per_second": {"r²SCAN+rVV10": [5.3, 7.8, 9.5], "rev-vdW-DF2": [8.5, 10.4, 11.7], "optB88-vdW": [5.7, 8.1, 9.8], "spread": [3.2, 2.6, 2.2]}}, "log10_share_of_sites_taken_if_it_did_not_react": {"r²SCAN+rVV10": [-1.2, -3.7, -5.5], "rev-vdW-DF2": [-4.4, -6.4, -7.7], "optB88-vdW": [-1.5, -4.0, -5.7], "spread": [3.2, 2.7, 2.2]}}, "reactions": [{"equation": "HfCp₂Cl₂ → C₁₀H₉Cl₂Hf* + H*, by C–H scission"}, {"equation": "[C₅H₇O₂]* + HfCp₂Cl₂ → Cl* + [C₅H₇O₂]Hf(C₅H₅)₂Cl*, where the inhibitor's group is in square brackets", "note": "By r²SCAN+rVV10 at 150 °C its product mostly falls back, so its rate rests on the assumed further step, and would be higher if that is quicker.", "vibrations": "estimated", "over_its_transition_state_from_the_bound_molecule": {"log10_prefactor_per_second_at_250_C": 12.3, "log10_rate_constant_per_second": {"r²SCAN+rVV10": [5.0, 6.4, 7.3], "rev-vdW-DF2": [5.0, 6.3, 7.3], "optB88-vdW": [4.9, 6.3, 7.2], "spread": [0.1, 0.1, 0.1]}}, "log10_rate_per_site_per_second_if_it_were_the_only_reaction": {"r²SCAN+rVV10": [0.7, -2.2, -4.2], "rev-vdW-DF2": [-2.5, -4.9, -6.4], "optB88-vdW": [0.2, -2.7, -4.6], "spread": [3.2, 2.7, 2.2]}}]}}, "run_times": ["annealing of the layer with the learned potential PET-MAD and D3(BJ), 2 runs (142 to 156 atoms): 368 to 1,470 s each on 16 vCPUs (AMD EPYC).", "search for the precursor's poses on the layer with the learned potential PET-MAD and D3(BJ), 2 runs (165 to 179 atoms): 867 to 903 s each on 16 vCPUs (AMD EPYC).", "search for the precursor's reaction in the layer with the learned potential PET-MAD and D3(BJ), 6 runs (165 to 179 atoms): 1,583 to 4,282 s each on 16 vCPUs (AMD EPYC, Intel Xeon).", "r²SCAN+rVV10 relaxation of a molecule in the DFT code, with the learned potential PET-MAD choosing the steps (23 atoms): 36 s on 16 vCPUs (AMD EPYC).", "r²SCAN+rVV10 single point of a molecule in the DFT code, with a search for lower electronic states (23 atoms): 37 s on 16 vCPUs (AMD EPYC).", "r²SCAN+rVV10 relaxation, with the learned potential PET-MAD choosing the steps, 20 runs (142 to 179 atoms): 108 to 2,209 s each on 16 vCPUs (AMD EPYC, Intel Xeon).", "anneals by molecular dynamics, and relaxations with a learned potential, and not DFT, 12 runs (165 to 179 atoms): 142 to 263 s each on one shared H100.", "r²SCAN+rVV10 single point, with a search for lower electronic states, 15 runs (142 to 179 atoms): 1,834 to 5,927 s each on 16 vCPUs (AMD EPYC, Intel Xeon).", "r²SCAN+rVV10 search for a saddle in the DFT code, with the learned potential PET-MAD choosing the steps, 8 runs (165 to 179 atoms): 565 to 3,175 s each on 16 vCPUs (AMD EPYC, Intel Xeon).", "r²SCAN+rVV10 held relaxation, with the learned potential PET-MAD choosing the steps (179 atoms): 328 s on 16 vCPUs (AMD EPYC).", "rev-vdW-DF2 single point, with a search for lower electronic states, 14 runs (142 to 179 atoms): 740 to 3,350 s each on 16 vCPUs (AMD EPYC, Intel Xeon).", "optB88-vdW single point, with a search for lower electronic states, 15 runs (142 to 179 atoms): 882 to 3,470 s each on 16 vCPUs (AMD EPYC, Intel Xeon).", "rev-vdW-DF2 single point of a molecule in the DFT code, with a search for lower electronic states (23 atoms): 25 s on 16 vCPUs (AMD EPYC).", "optB88-vdW single point of a molecule in the DFT code, with a search for lower electronic states (23 atoms): 30 s on 16 vCPUs (AMD EPYC).", "rev-vdW-DF2 single point, with a search for lower electronic states (179 atoms): 692 s on 32 vCPUs (Intel Xeon)."]}